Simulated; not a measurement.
{"formula": "LiBO2", "space_group": "I-42d", "property": "spin–orbit splittings at the band edges", "method": {"name": "r²SCAN with spin–orbit coupling", "program": "dft", "known_error": "In our tests on 11 semiconductors with no atom heavier than tellurium, r²SCAN's split-off energies were typically 5% under the measured ones (in Carrier and Wei, arXiv:cond-mat/0403409), while its gaps are usually too narrow, and its spin splittings have had only one test against measurement (Sakano et al., arXiv:1205.3005)."}, "notes": ["The bands, and so the gap, were made self-consistent with spin–orbit coupling, with no atom moved.", "Coordinates of k are in the reciprocal axes of the conventional cell.", "The remaining notes are on the crystal's structure and ground state.", "The measured crystal that matches it was made under high pressure, and may be only metastable at normal pressure.", "The gap in r²SCAN is typically 20 to 30% too narrow, by our tests."], "structure": {"cell": {"a": 4.177, "c": 6.535}, "sites": [["Li", "4a", 0, 0, 0], ["B", "4b", 0, 0, 0.5], ["O", "8d", 0.3412, 0.25, 0.125]], "relaxed_in": "r²SCAN", "starting_structure": "a measured one from the Crystallography Open Database"}, "values": {"r²SCAN_gap_without_the_coupling_eV": 8.14, "r²SCAN_gap_with_the_coupling_eV": 8.14, "valence_top_at": "zone-boundary point k = (0.5, 0, 0.5)", "conduction_bottom_at": "Γ", "valence_spin_splitting_meV": 0, "valence_spin_splitting_coefficient_α_eV_Å": "under 0.05", "conduction_spin_splitting_meV": 0, "conduction_spin_splitting_coefficient_α_eV_Å": "under 0.05"}, "measured": ["Measured on LiBO2 (P21/c): optical gap 7.56 eV (vacuum-UV transmission cutoff)."], "ground_state": {"method": "r²SCAN", "program": "dft", "energy_above_hull_meV_per_atom": 0, "magnetic_order": "none"}, "notes_on_the_results": {"notes": ["Without the coupling, neither edge is a threefold level that lies clear of the other bands, so no split-off energy is given.", "Spins at the valence edge: the band's two branches lie within 1 meV of each other. Near the zone-boundary point k = (0.5, 0, 0.5) they have no splitting that is linear in k, or one with a coefficient under 0.05 eV Å.", "Spins at the conduction edge: the band's two branches lie within 1 meV of each other. Near Γ they have no splitting that is linear in k, or one with a coefficient under 0.05 eV Å."]}, "run_times": {"this_property": ["r²SCAN+SOC single point with band energies (8 atoms, 144 k-points, with a search for the band edges over many further k-points): 6 s on 16 vCPUs (AMD EPYC)."]}}